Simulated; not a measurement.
{"what": "The passage of one Ne atom from the gas through monolayer 1H-MoSe₂ with one Se vacancy in the upper face.", "series": ["Gases through monolayer 1H-MoSe₂ with one Se vacancy in the upper face (the gas changes)", "Ne through openings in monolayer 1H-MoSe₂ (the opening changes)", "Ne through sheets with one chalcogen vacancy in the upper face (the sheet changes)"], "method": "Plane-wave PAW DFT in VASP 6.6.1, with Gaussian smearing of 0.01 eV, and a correction of the energy for the cell's dipole. Structures, and every value that names no other method, are from r²SCAN+rVV10 on Γ alone, at its own lattice constant. Structures, paths and vibrations are on quicker settings (450 eV, coarser grids and softer datasets), and the values under energies are single points at 500 eV. At each minimum and top the next lower total moment was tried too. So was the next higher, if the free guest and the empty sheet have that much, if moments were opposed, or if the gap for turning a spin was under 1.2 eV. Where a low-lying state had two or more unpaired electrons on separate atoms, one start with those opposed was tried as well. The values of HSE06+D3(BJ), rev-vdW-DF2, RPBE+D3(0) are single points at those structures, from r²SCAN+rVV10's lowest spin state and any of another total within 0.4 eV, and not their own minima or saddles. D3 is added by the library dftd3, with no three-body term. Each value under energies includes the change that r²SCAN+rVV10 gave on a shifted 2×2 k-mesh. The periodic cell is neutral, with one guest, and the sheet free-standing, with no substrate or field. Spin is collinear, with no spin–orbit coupling. Energies are static, with no zero-point or thermal terms, except where they say so.", "search": "The learned potential PET-MAD-S 1.6 proposed the structures. It relaxed the gas from 36 random places and turns within the sheet, each at a fixed height and within 2.1 Å of the defect's middle, and from ten above it. From 6 of the lowest of those in which the gas and the sheet stayed whole, it pulled the gas out to both sides, which gave 6 whole ways through. r²SCAN+rVV10 followed the lowest 2 unlike ones from end to end, by our own optimiser: each image was relaxed across the path, with a spring to its proposed place, and the saddles of any highest humps were then converged with no spring. A saddle's order was tested only in the gas's own vibrations. Minima were relaxed in r²SCAN+rVV10 with every atom free and the cell fixed. No way was tried on which the gas comes out in pieces or changes atoms with the sheet, and reactions weren't searched for, so a lower route or minimum may exist.", "lab_check": "This kind missed four of its five marks against measurements, in r²SCAN+rVV10, one of them only for want of two rates. The barriers out of bilayer silica's cage for Ar, Kr and Xe are 1% under, 11% over and 22% over those that we infer from release temperatures on Ru (Zhong et al., Adv. Funct. Mater. 29, 1806583), so their rise from Ar to Xe is 57% too steep. Ten wells on graphene are 19% deeper in all than values scaled from graphite's, and neon's twice as deep. Three wells' heights are within 4%. Of twelve measured limits on rates through perfect sheets, ten are met, and for two we have no rate. We found no measured barrier for a known vacancy, boundary or hole, so those are unchecked.", "known_errors": "The search can miss a lower path or minimum. Eight random cases were searched again, harder and from another seed: seven gave the same within 2 meV, and one a top 16% higher. In cells 1.8 times as large, three cases on graphene and h-BN had tops and wells within 7%. The other functionals are at the main one's lattice constant, so part of their spread is strain. In graphene and h-BN, RPBE gains about 0.8 eV for each Å by which the sheet's bonds lengthen in all, which can be most of a low barrier, and rev-vdW-DF2 a third of that. On the chalcogenides that turns the relaxations' noise into up to 0.01 eV, or all of helium's well. ", "definitions": "Energies count from the free, relaxed gas and the empty sheet, unless they say otherwise. The path runs from above the sheet to below it. A height is that of the gas's centre of mass over the sheet's middle plane, as that lies about the opening. A well is a minimum in which the gas is whole, and none of its atoms lies within 1.2 times their covalent radii's sum of one of the sheet's. A minimum that fails that test counts as bonded, but for a noble gas's. The energy that is simply called the well's is that of the lowest before the path's first hump, or where the faces are alike, of any deeper one after its last, whose mirror image would come first. One within the opening is any between the first and last humps, and can lie outside the sheet. The contacts are the shortest, and the tightest for the atoms' covalent radii, and needn't be whole shells. An element's widening is the mean move, away from the gas and within the sheet's plane, of its atom that is nearest to the gas and any up to 0.3 Å further.", "empty_sheet": {"cell": "Mo27Se53", "lattice_constant_A": 3.308, "faces_are_alike": false, "widest_straight_channel_radius_to_the_nuclei_A": 1.83, "cell_moment_muB": 0, "gap_between_the_cells_levels_at_Γ_eV": {"r²SCAN+rVV10": 1.18, "HSE06+D3(BJ)": 1.6}, "about": "It was relaxed from the lowest form that an earlier search, in our DFT code, had found from starts near the plain cut. One whose atoms have hopped to other sites could be lower.", "largest_move_as_the_opening_relaxed_A": 0.16}, "free_gas": {"moment_muB": 0}, "outcome": "In the well that counts as within the opening the gas lies outside the sheet, one of whose atoms is 1.6 Å from its place, so its energy includes that change.", "energies": {"top_over_the_free_gas_eV": {"r²SCAN+rVV10": 6.23, "HSE06+D3(BJ)": 5.88, "rev-vdW-DF2": 6.3, "RPBE+D3(0)": 6.8}, "well_over_the_free_gas_eV": {"r²SCAN+rVV10": -0.086, "HSE06+D3(BJ)": -0.065, "rev-vdW-DF2": -0.053, "RPBE+D3(0)": -0.056}, "well_within_the_opening_over_the_free_gas_eV": {"r²SCAN+rVV10": 2.26, "HSE06+D3(BJ)": 1.84, "rev-vdW-DF2": 2.36, "RPBE+D3(0)": 2.56}, "top_over_the_well_eV": {"r²SCAN+rVV10": 6.31, "HSE06+D3(BJ)": 5.94, "rev-vdW-DF2": 6.36, "RPBE+D3(0)": 6.86}, "top_over_the_well_within_the_opening_eV": {"r²SCAN+rVV10": 3.97, "HSE06+D3(BJ)": 4.04, "rev-vdW-DF2": 3.95, "RPBE+D3(0)": 4.25}}, "agreement": {"top_over_the_free_gas": "The 4 functionals span 0.92 eV (15% of r²SCAN+rVV10's value), and agree on the sign.", "well_over_the_free_gas": "The 4 functionals span 0.033 eV (38% of r²SCAN+rVV10's value), and agree on the sign."}, "the_gas's_vibrations_per_cm": {"about": "Harmonic, with the sheet held still, and negative where imaginary. Those under about 100 are within the noise.", "at_the_top": [201, 375], "along_the_path": -150}, "what_zero_point_energy_would_add_to_the_top_eV": 0.036, "rates": {"about": "Passages a second through one opening, from the gas at 1 bar, by harmonic transition-state theory with no tunnelling: the prefactor times exp(−top/kT). The prefactor has the ideal gas's free energy, and its vibrations and zero-point energy, free and at the top, with the sheet held still and soft or imaginary modes taken as at least 50 cm⁻¹. It counts one saddle, however many alike there are, and assumes that the opening is empty, so it's rough, by a factor of ten or more. A method whose rate would exceed that at which the gas arrives at the channel is left out.", "at_25_C": {"the_gas's_entropy_J_per_mol_K": 146, "log10_of_arrivals_per_s": 8.6, "log10_of_the_prefactor_per_s": 5.9, "log10_of_the_rate_per_s": {"r²SCAN+rVV10": -99.4, "HSE06+D3(BJ)": -93.5, "rev-vdW-DF2": -100.6, "RPBE+D3(0)": -109.0}, "spread_in_decades": 15.6}, "at_400_C": {"the_gas's_entropy_J_per_mol_K": 163, "log10_of_arrivals_per_s": 8.4, "log10_of_the_prefactor_per_s": 6.2, "log10_of_the_rate_per_s": {"r²SCAN+rVV10": -40.5, "HSE06+D3(BJ)": -37.9, "rev-vdW-DF2": -41.0, "RPBE+D3(0)": -44.8}, "spread_in_decades": 6.9}}, "well_before_the_top": {"height_A": 3.76, "from_the_axis_A": 0.03, "closest_contacts_A": ["Ne to Se 3.75", "Ne to Se 3.76", "Ne to Se 3.77", "Ne to Se 3.78", "Ne to Se 3.79", "Ne to Se 3.80"], "bader_charge_e": -0.02, "largest_move_of_a_sheet_atom_A": 0.0, "cell_moment_muB": 0, "gap_between_the_cells_levels_at_Γ_eV": {"r²SCAN+rVV10": 1.18, "HSE06+D3(BJ)": 1.59}}, "well_within_the_opening": {"height_A": 3.28, "from_the_axis_A": 0.28, "closest_contacts_A": ["Ne to Se 3.54", "Ne to Se 3.54", "Ne to Mo 3.92", "Ne to Mo 3.93", "Ne to Se 3.63", "Ne to Se 3.72"], "bader_charge_e": -0.02, "widening_A": {"Se": 0.14, "Mo": 0.2}, "largest_move_of_a_sheet_atom_A": 1.6, "sheet_bonds_made": ["Mo–Se from 4.28 to 2.78 Å", "Mo–Se from 4.21 to 2.74 Å"], "cell_moment_muB": 0, "gap_between_the_cells_levels_at_Γ_eV": {"r²SCAN+rVV10": 0.58, "HSE06+D3(BJ)": 1.15}}, "top_of_the_path": {"height_A": -1.56, "from_the_axis_A": 1.46, "closest_contacts_A": ["Ne to Mo 2.51", "Ne to Se 2.44"], "bader_charge_e": -0.09, "widening_A": {"Mo": 1.61, "Se": 0.61}, "largest_move_of_a_sheet_atom_A": 1.61, "sheet_bonds_opened": ["Mo–Se from 2.49 to 4.83 Å"], "sheet_bonds_made": ["Mo–Se from 4.28 to 2.74 Å", "Mo–Se from 4.21 to 2.64 Å"], "cell_moment_muB": 0, "largest_opposed_moments_in_the_atoms'_spheres_muB": {"r²SCAN+rVV10": [0.73, -0.73], "HSE06+D3(BJ)": [0.93, -0.93], "rev-vdW-DF2": [0.09, -0.09], "RPBE+D3(0)": [0.29, -0.29]}, "gap_between_the_cells_levels_at_Γ_eV": {"r²SCAN+rVV10": 0.54, "HSE06+D3(BJ)": 1.04}, "energy_of_deforming_the_sheet_alone_eV": 4.83}, "path": {"about": "In r²SCAN+rVV10 on the quicker settings and the coarser mesh, with the smearing's entropy. Here energies count from the first image, in which the gas is already near the sheet, at about -0.04 eV from the free gas. The images include the saddles that were climbed. The others are only roughly relaxed, on springs, and can lie a few per cent over those. Of two humps that mirror each other only one was climbed.", "images_eV": [0.0, -0.03, -0.03, 0.17, 1.49, 2.63, 2.29, 2.24, 2.63, 3.27, 3.99, 4.69, 5.33, 5.96, 6.19, 5.94, 5.13, 4.3, 3.36, 2.75, 1.57, 0.07, 0.0], "saddles": [{"eV": 6.19}], "other_paths_tops_eV": [6.95]}, "structures": {"about": "Cartesian positions in Å, from r²SCAN+rVV10, of the guest and then of 24 of the sheet's atoms about its way.", "cell": [[14.884, 8.593, 0.0], [-14.884, 8.593, 0.0], [0.0, 0.0, 17.0]], "empty": ["Mo 3.27 -1.89 -0.04", "Mo 1.57 0.91 -0.10", "Se 3.19 0.00 1.62", "Se 3.30 0.02 -1.70", "Se -4.94 2.85 1.67", "Se -4.97 2.87 -1.64", "Mo -1.57 0.91 -0.10", "Se 0.00 0.00 -1.81", "Mo -3.29 3.80 0.00", "Se -1.60 2.76 1.62", "Se -1.67 2.84 -1.70", "Mo 0.00 3.77 -0.04", "Se 1.60 2.76 1.62", "Se 1.67 2.84 -1.70", "Mo -1.64 -4.75 0.00", "Mo -3.27 -1.89 -0.04", "Se -1.59 -2.76 1.62", "Se -1.63 -2.87 -1.70", "Mo 0.00 -1.81 -0.10", "Se 1.59 -2.76 1.62", "Se 1.63 -2.87 -1.70", "Mo -4.93 0.96 0.00", "Se -3.19 0.00 1.62", "Se -3.30 0.02 -1.70"], "well_before_the_top": ["Ne 0.02 -0.02 3.64", "Mo 3.27 -1.89 -0.04", "Mo 1.57 0.91 -0.10", "Se 3.19 0.00 1.62", "Se 3.30 0.02 -1.70", "Se -4.94 2.85 1.67", "Se -4.97 2.87 -1.64", "Mo -1.57 0.91 -0.10", "Se 0.00 0.00 -1.82", "Mo -3.29 3.80 0.00", "Se -1.60 2.76 1.62", "Se -1.67 2.84 -1.70", "Mo 0.00 3.77 -0.04", "Se 1.60 2.76 1.62", "Se 1.67 2.84 -1.70", "Mo -1.64 -4.75 0.00", "Mo -3.27 -1.89 -0.04", "Se -1.59 -2.76 1.61", "Se -1.63 -2.87 -1.70", "Mo 0.00 -1.81 -0.10", "Se 1.59 -2.76 1.62", "Se 1.63 -2.87 -1.70", "Mo -4.93 0.96 0.00", "Se -3.19 0.00 1.62", "Se -3.30 0.02 -1.70"], "well_within_the_opening": ["Ne -0.24 0.14 3.28", "Mo 3.28 -1.89 -0.01", "Mo 1.71 1.06 0.00", "Se 3.28 0.01 1.66", "Se 3.28 0.02 -1.66", "Se -4.75 2.74 1.52", "Se -4.76 2.75 -1.62", "Mo -2.79 1.61 -0.10", "Se -0.53 0.30 -0.33", "Mo -3.16 4.14 -0.04", "Se -1.55 2.98 1.61", "Se -1.55 3.07 -1.75", "Mo 0.15 3.92 -0.03", "Se 1.69 2.89 1.68", "Se 1.71 2.88 -1.71", "Mo -1.63 -4.79 0.00", "Mo -3.32 -2.09 -0.03", "Se -1.66 -2.91 1.68", "Se -1.64 -2.92 -1.71", "Mo -0.07 -2.02 0.00", "Se 1.64 -2.85 1.66", "Se 1.62 -2.85 -1.66", "Mo -5.16 0.66 -0.04", "Se -3.35 -0.15 1.61", "Se -3.43 -0.20 -1.75"], "top_of_the_path": ["Ne -1.27 0.72 -1.69", "Mo 3.46 -1.99 -0.10", "Mo 1.88 0.67 -0.36", "Se 3.27 -0.11 1.55", "Se 3.67 -0.11 -1.83", "Se -4.79 2.77 1.61", "Se -4.88 2.82 -1.56", "Mo -2.96 1.71 -0.12", "Se 0.79 -0.45 -2.27", "Mo -3.27 4.23 0.03", "Se -1.63 2.97 1.59", "Se -1.76 3.29 -1.77", "Mo -0.01 3.91 -0.09", "Se 1.51 2.54 1.41", "Se 1.59 2.80 -1.78", "Mo -1.60 -4.67 -0.04", "Mo -3.39 -1.94 -0.09", "Se -1.44 -2.58 1.41", "Se -1.62 -2.78 -1.78", "Mo 0.36 -1.96 -0.36", "Se 1.73 -2.78 1.55", "Se 1.93 -3.12 -1.83", "Mo -5.30 0.72 0.03", "Se -3.39 -0.07 1.59", "Se -3.74 -0.12 -1.77"]}, "run_times": ["r²SCAN+rVV10 relaxations of the perfect sheet's unit in VASP, at eight lattice constants (3 atoms): 997 s on 32 vCPUs (AMD EPYC).", "r²SCAN+rVV10 relaxation in VASP, with any trials of other spin states, 6 runs (80 to 81 atoms): 1,193 to 6,458 s each on 32 vCPUs (AMD EPYC, Intel Xeon).", "a search for resting places and paths, by the learned potential PET-MAD-S 1.6 (81 atoms): 587 s on 8 vCPUs (AMD EPYC).", "r²SCAN+rVV10 relaxation of one image across its path, in VASP, 43 runs (81 atoms): 447 to 2,598 s each on 16 vCPUs (AMD EPYC, Intel Xeon).", "r²SCAN+rVV10 search for a saddle in VASP, with the guest's vibrations and any trials of other spin states there, 2 runs (81 atoms): 4,366 to 6,045 s each on 32 vCPUs (AMD EPYC).", "single points in VASP, with any trials of other spin states, by r²SCAN+rVV10, rev-vdW-DF2, RPBE+D3(0), 4 runs (80 to 81 atoms): 7,849 to 18,902 s each on 16 vCPUs (AMD EPYC, Intel Xeon).", "single points in VASP, with any trials of other spin states, by r²SCAN+rVV10, HSE06+D3(BJ), 4 runs (80 to 81 atoms): 3,868 to 17,772 s each on 32 vCPUs (AMD EPYC, Intel Xeon).", "single points in VASP, with any trials of other spin states, by r²SCAN+rVV10 (80 atoms): 6,283 s on 16 vCPUs (AMD EPYC).", "single points in VASP, with any trials of other spin states, by r²SCAN+rVV10, rev-vdW-DF2, RPBE+D3(0) (1 atoms): 233 s on 8 vCPUs (AMD EPYC).", "single points in VASP, with any trials of other spin states, by r²SCAN+rVV10, HSE06+D3(BJ) (1 atoms): 179 s on 8 vCPUs (AMD EPYC).", "single points in VASP, with any trials of other spin states, by r²SCAN+rVV10 (1 atoms): 58 s on 8 vCPUs (AMD EPYC)."]}